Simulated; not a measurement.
{"formula": "Bi4Sb3Te", "space_group": "Pm", "property": "electric field gradients and quadrupole couplings", "method": {"name": "r²SCAN+rVV10", "program": "dft", "known_error": "In our tests on 74 crystals, 83 quadrupole couplings of various elements lay typically 10% from the measured ones, and within 25% four times in five, though small ones can be far off."}, "notes": ["The gradients are for atoms at rest. Vzz is the tensor's principal value of largest size. A coupling is the size of eQVzz/h, for the isotope's tabulated quadrupole moment Q (Stone, IAEA, INDC(NDS)-0833, 2021, and for Bi arXiv:2503.19488). A site's number counts its element's sites in the structure's order. The gradients are calculated with harder PAW data than usual, which can change the gradients at elements other than Bi by about a tenth.", "Spin–orbit coupling is left out, which can move the gradients at and beside Bi, Sb and Te. In our tests it moved some heavy elements' by next to nothing, and Bi's in Bi₂Se₃ by over half."], "caution": "Some of these results are doubtful; see the notes after them.", "values": {"sites": {"Bi1": {"Vzz_1e21_V_per_m2": -7.84, "asymmetry": 0.75, "Vzz_axis": "towards a neighbouring Sb", "isotope": "209Bi", "quadrupole_coupling_size_MHz": 80.0, "highest_NQR_line_MHz": 12.7}, "Bi2": {"Vzz_1e21_V_per_m2": -20.0, "asymmetry": 0.28, "Vzz_axis": "towards a neighbouring Sb", "isotope": "209Bi", "quadrupole_coupling_size_MHz": 205, "highest_NQR_line_MHz": 33.9}, "Bi3": {"Vzz_1e21_V_per_m2": 7.82, "asymmetry": 0.52, "Vzz_axis": "towards a neighbouring Sb", "isotope": "209Bi", "quadrupole_coupling_size_MHz": 79.7, "highest_NQR_line_MHz": 13.0}, "Bi4": {"Vzz_1e21_V_per_m2": 24.1, "asymmetry": 0.13, "Vzz_axis": "along its bonds to Sb and Te", "isotope": "209Bi", "quadrupole_coupling_size_MHz": 246, "highest_NQR_line_MHz": 40.9}, "Sb1": {"Vzz_1e21_V_per_m2": -5.16, "asymmetry": 0.63, "isotope": "121Sb", "quadrupole_coupling_size_MHz": 67.7, "highest_NQR_line_MHz": 19.1}, "Sb2": {"Vzz_1e21_V_per_m2": -4.01, "asymmetry": 0.51, "isotope": "121Sb", "quadrupole_coupling_size_MHz": 52.6, "highest_NQR_line_MHz": 15.1}, "Sb3": {"Vzz_1e21_V_per_m2": 3.13, "asymmetry": 0.15, "isotope": "121Sb", "quadrupole_coupling_size_MHz": 41.1, "highest_NQR_line_MHz": 12.3}, "Te": {"Vzz_1e21_V_per_m2": 6.57, "asymmetry": 0.55}}}, "structure": {"cell": {"a": 7.84, "b": 4.398, "c": 7.951, "beta": 108.22}, "sites": [["Bi", "1a", 0, 0, 0], ["Bi", "1a", 0.486, 0, 0.4861], ["Bi", "1b", 0.0053, 0.5, 0.5115], ["Bi", "1b", 0.4986, 0.5, 0.0177], ["Sb", "1a", 0.2166, 0, 0.7473], ["Sb", "1a", 0.7163, 0, 0.2472], ["Sb", "1b", 0.2201, 0.5, 0.2475], ["Te", "1b", 0.7153, 0.5, 0.747]], "relaxed_in": "r²SCAN+rVV10", "starting_structure": "a calculated one from the Alexandria database"}, "ground_state": {"method": "r²SCAN+rVV10", "program": "dft", "energy_above_hull_meV_per_atom": 53, "magnetic_order": "none"}, "notes_on_the_results": {"notes": ["At Bi1, a coarser mesh of k-points changes the gradient by 12%.", "At Bi2, a coarser mesh of k-points changes the gradient by 5%.", "By Löwdin's projections, Bi1's p orbital along the axis of Vzz holds 0.98 electrons, and the two across it 0.97 each on average; Bi2's p orbital along the axis of Vzz holds 1.00 electrons, and the two across it 0.94 each on average; Bi4's p orbital along the axis of Vzz holds 0.92 electrons, and the two across it 0.99 each on average. These counts move charge from anions to cations, so they compare only between sites with like neighbours, and to about 0.03 electron. In our tests an imbalance of under 0.2 electron followed the gradient poorly.", "At Sb1, Sb2, Sb3 and Te, a coarser mesh of k-points may change the gradient by up to a quarter, or by 0.04 × 10²¹ V/m² where it is small."]}, "run_times": {"this_property": ["r²SCAN+rVV10 single point with electric field gradients, 2 runs (8 atoms, 800 eV cutoff): 93 s (770 k-points) and 3.2 min (1,620 k-points) on 16 vCPUs (AMD EPYC).", "r²SCAN+rVV10 single point (8 atoms, 336 k-points): 27 s on 16 vCPUs (AMD EPYC).", "Together these used 84 vCPU-minutes."]}}